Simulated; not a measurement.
{"formula": "Sc2GeTe4", "space_group": "C2/m", "property": "point defect", "of": {"defect": "interstitial H"}, "method": {"name": "DD-RSH-CAM supercell at one k-point, with the atoms held where r²SCAN+rVV10 left them after a search in PBEsol, and corrected for its size", "program": "VASP 6.6.1, with our DFT code for the band gap and the permittivities, and pydefect 0.10.1 for the correction", "known_error": "Hydrogen's levels were 0.13 eV from measured ones on average in eight semiconductors."}, "notes": ["Charges from +1 to −1 were calculated, in a supercell of 56 atoms whose images lie 11.0 Å apart. There, at one mean-value k-point, away from Γ, VASP relaxed twelve defect structures with PBEsol, and then, with r²SCAN+rVV10, the best at each charge that the defect held. A relaxation stops, often at its first step in the second functional, once it is predicted to gain under 4 meV more in the first or 8 meV in the second, and that gain is counted. One that runs out of steps may have up to 50 meV left. The size correction (after Kumagai and Oba) uses a static permittivity of 24 to 72 by axis.", "Only its likeliest places were calculated, so a lower one may have been missed. Only the nearest neighbours are listed, so longer bonds may be left out.", "The remaining notes are on the crystal's structure and ground state.", "With spin–orbit coupling a gap in r²SCAN+rVV10 is usually too narrow, so it needn't be nearer the real one than the gap without."], "caution": "The crystal's structure or ground state is in some doubt; see the notes after the results.", "structure": {"cell": {"a": 15.418, "b": 4.139, "c": 7.21, "beta": 116.27}, "sites": [["Sc", "4i", 0.2596, 0, 0.2782], ["Ge", "2a", 0, 0, 0], ["Te", "4i", 0.1211, 0, 0.4554], ["Te", "4i", 0.3653, 0, 0.0242]], "relaxed_in": "r²SCAN+rVV10", "starting_structure": "a calculated one from the Alexandria database"}, "values": {"host_band_gap_eV": 0.76, "stable_charges": [1, -1], "transition_levels": [{"charges": "+1/-1", "above_valence_band_eV": 0.29, "below_conduction_band_eV": 0.47}]}, "ground_state": {"method": "r²SCAN+rVV10", "program": "our DFT code", "energy_above_hull_meV_per_atom": 52, "magnetic_order": "none"}, "notes_on_the_results": {"notes": ["VASP then ran DD-RSH-CAM on two of the defect's structures and on the perfect cell, with the atoms held. Those are the states that were stable in r²SCAN or might become so, and the hybrid hasn't tested any other charge. The valence-band top is the perfect cell's highest level, moved by r²SCAN's step from its k-point to the true top, and the gap of 0.8 eV is DD-RSH-CAM's by our DFT code. These values leave out spin–orbit coupling, which narrows the ground state's gap by 0.12 eV. DD-RSH-CAM's share of exact exchange falls from 100% at short range to 7% at long range, which is the inverse of the crystal's electronic permittivity, and is half way between at 0.4 Å.", "As the Fermi level rises through the gap, the defect's charge goes from +1 to −1. (+1/−1) lies 0.29 eV above the valence-band top and 0.47 eV below the conduction-band bottom. It takes more than one electron at once (negative U), and there the charge 0 lies 0.29 eV higher by a hydrogen-like estimate.", "Counting from the valence-band top, the study from r²SCAN+rVV10's energies, in HSE06's gap of 0.8 eV, has (+1/−1) at 0.24 eV. That puts (+1/−1) 0.56 eV below HSE06's conduction-band bottom.", "At a charge of +1, it has 1 Te at 1.78 Å. At a charge of −1, it has 3 Sc at 2.02 to 2.10 Å.", "The remaining notes are on the crystal's structure and ground state.", "In r²SCAN+rVV10, a gap as narrow as this crystal's is often half the real one, or less."]}, "run_times": {"this_property": ["Our DFT code, r²SCAN DFPT permittivity and Born charges with their ground state (7 atoms, 135 k-points, 525-point k-mesh for the density and further k-points of its own for the field's response): 71 s on 16 vCPUs (AMD EPYC).", "Our DFT code, RPA@r²SCAN dielectric matrix at one q-point with its ground state (7 atoms, 4 k-points, 861 empty bands, 150 eV screening cutoff): 20 s on 16 vCPUs (AMD EPYC).", "Our DFT code, DD-RSH-CAM single point (7 atoms, 80 k-points): 97 s on 16 vCPUs (AMD EPYC).", "Our DFT code, DD-RSH-CAM's screened stand-in single point with band energies (7 atoms, 80 k-points, bands at 5 k-points): 2.9 min on 16 vCPUs (AMD EPYC).", "Our DFT code, r²SCAN single point, 2 runs (7 atoms): 8 s (48 k-points) and 14 s (200 k-points) on 4 vCPUs.", "Our DFT code, r²SCAN single point with band energies, 3 runs (7 atoms, 135 k-points): from 15 s (bands at 205 k-points) to 39 s (bands at 52 k-points) on 4 vCPUs, summing to 74 s.", "Our DFT code, HSE06 single point with band energies (7 atoms, 80 k-points, bands at 5 k-points): 1.9 min on 16 vCPUs (AMD EPYC).", "Our DFT code, r²SCAN single point with band energies (7 atoms, 108 k-points, bands at 4 k-points): 11 s on 4 vCPUs (AMD EPYC).", "Our DFT code, r²SCAN DFPT Γ-point phonons, permittivity and Born charges with their ground state (7 atoms, 135 k-points, 525-point k-mesh for the density and further k-points of its own for the field's response): 1.7 min on 16 vCPUs (Intel Xeon).", "pydefect, finite-size charge corrections, 14 runs: 2 to 3 s each on 4 vCPUs (AMD EPYC), summing to 31 s.", "Its runs, timed or not, include those on the perfect crystal, and the semilocal search for the defect's structures."]}}